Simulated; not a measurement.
{"material": "amorphous ZrO₂", "defect": "interstitial H", "method": "These results are calculated by density functional theory, in the hybrid HSE06 unless a key names another functional. The film is modelled by 6 periodic cells, with no surface, which were chosen from 12 for a low energy and a wide gap. First the learned potential PET-MAD-S 1.6 quenched them from the melt at about 70 K/ps, with springs to keep hot anions from pairing. r²SCAN then aged each by keeping whichever of over 100 local disturbances lowered it, and r²SCAN+rVV10 relaxed it to zero stress. Plain r²SCAN then relaxed its atoms once more. Each site is a random hollow of a cell. The film only relaxes about the defect, and isn't melted or annealed with it, so an impurity that was there during growth may be bonded otherwise. The search can move the defect by a bond or more, and to another place at each charge. Our plane-wave PAW DFT code relaxed each charge at fixed volume and spin, first in r²SCAN (500 eV) from distorted starts and from the neighbouring charges' structures, and then in HSE06 (450 eV) from the best of those, at Γ. Spin–orbit coupling and zero-point motion are left out. Charged cells have Kumagai and Oba's correction, and vertical levels that of Gake et al., both in our own code, with the film's dielectric constants from perturbation theory in r²SCAN, at Γ in one to three of its cells.", "known_error": "In our tests, mostly on vacancies, H and main-group guests in oxides and nitrides, a site's thermodynamic level in HSE06 moved by 0.05 eV in VASP at the same structures (root mean square), by 0.2 in a cell four times as large, and by 0.2 with 60% more starts, which moved a mean of six sites by 0.1. Most hardly moved, and a few by 1 eV or more. Those starts moved HSE06's vertical levels by 0.4 eV, and formation energies in both HSE06 and r²SCAN by 0.2, apart from two sites in Si₃N₄. Where we compared them, HSE06's gaps of such cells lay from about 1.5 eV under measured ones (SiO₂ and AlN) to about 1 over (Nb₂O₅), so whether a level near an edge is in a real film's gap isn't settled.", "check_against_measurements": "In HSE06, eleven vertical levels in amorphous oxides were 0.9 eV from measured absorption, photoemission and detrapping energies (root mean square), which misses our bar of 0.6, though an absorption also has the attraction that these leave out. The error in a change was 1.2 eV, against 2.1 for predicting none. HSE06's thermodynamic levels in two silicate glasses failed against redox potentials in melts: under 80% of pairs were in order, and changes were worse than predicting none. A melt compensates each charge and these cells don't, and the errors follow the defect's charge, by about 1 eV for each unit.", "definitions": "A level is the Fermi level at which two relaxed charges are equal in energy, whatever barrier lies between them. A vertical level keeps the atoms of its first charge, and has no attraction between electron and hole. Each method's edges are its own highest filled and lowest empty levels of the same cell with nothing added. They can be tail states, and they and the film's own traps can lie on the miscoordinated atoms that a fast quench leaves. U is the level at which a charge gains an electron less that at which it loses one. It is given only at sites where every carrier is on or beside the defect, so its mean needn't be the difference of the mean levels. A carrier counts as spread if under about half of it lies in a sphere of 15 atoms' volume. So small a cell can't hold a shallow, hydrogen-like state. A state with no unpaired electron is spin-restricted. Each method has its own state of each charge, which is the lowest that it found, except that one with a spread carrier has to be 0.7 eV lower to count, and one with a carrier trapped elsewhere 0.5 eV. Charges that weren't tried can be lower, as the film itself can trap further carriers. A bond is any contact within 0.45 Å of the covalent radii's sum that no third atom bridges at over 80°. Formation energies have the Fermi level at the method's own valence edge, and exchange atoms with H₂ molecules. They leave out what the glass itself gained, where undoing the defect shows a gain. An atom's spin or share is that in its Voronoi cell.", "charges_tried": ["+1", "0", "−1"], "site": "3 of 12", "place_angstrom": [9.33, 1.84, 3.96], "the_host_cells_atoms_by_number_of_bonds_in_r2scan": {"O": {"2": 2, "3": 44, "4": 26}, "Zr": {"5": 1, "6": 14, "7": 17, "8": 4}}, "structure_before_relaxing_made_from_the_r2scan_host": {"lattice_angstrom": [[10.934, -0.122, 0.162], [-0.114, 11.28, 0.072], [0.161, 0.07, 10.862]], "positions_angstrom": {"O1": [3.13, 9.31, 3.2], "O2": [2.6, 5.38, 9.8], "O3": [5.47, 4.79, 5.38], "O4": [10.8, 6.61, 10.31], "O5": [4.55, 7.03, 3.26], "O6": [2.62, 10.76, 8.12], "O7": [4.6, 0.75, 9.43], "O8": [3.43, 4.46, 2.07], "O9": [6.38, 7.21, 7.99], "O10": [10.29, 1.44, 11.53], "O11": [7.09, 6.42, 3.68], "O12": [6.81, 1.28, 4.74], "O13": [9.45, -0.11, 6.65], "O14": [0.7, 9.49, 3.93], "O15": [7.52, 9.7, 7.96], "O16": [8.4, 7.69, 9.93], "O17": [2.09, 2.19, 8.44], "O18": [2.09, 0.56, 2.9], "O19": [9.95, 2.79, 7.47], "O20": [8.09, 10.7, 4.19], "O21": [4.83, 9.09, 8.9], "O22": [7.8, 10.85, 10.19], "O23": [1.36, 7.56, 6.01], "O24": [4.35, 2.72, 0.36], "O25": [3.5, 4.63, 7.32], "O26": [9.49, 7.07, 3.08], "O27": [10.01, 9.75, 10.71], "O28": [7.24, 2.45, 10.12], "O29": [2.85, 8.97, 0.73], "O30": [9.56, 6.37, 6.43], "O31": [8.59, 5.69, 1.14], "O32": [11.3, 3.45, 9.98], "O33": [6.01, 9.33, 2.89], "O34": [0.92, 5.54, 1.14], "O35": [10.4, 11.09, 2.65], "O36": [4.42, 11.37, 4.52], "O37": [10.81, 5.21, 4.39], "O38": [1.76, 3.09, 3.58], "O39": [4.76, 0.81, 1.92], "O40": [8.69, 3.93, 5.16], "O41": [4.44, 7.04, 6.27], "O42": [0.84, 10.7, 6.16], "O43": [-0.87, 3.77, 2.12], "O44": [10.79, 1.36, 4.8], "O45": [3.03, 5.32, 4.55], "O46": [4.48, 3.01, 3.83], "O47": [6.97, 3.86, 3.37], "O48": [7.43, 1.69, 7.17], "O49": [7.08, 4.29, 7.31], "O50": [3.61, 6.7, 0.73], "O51": [1.58, 7.08, 3.39], "O52": [0.49, 8.33, 1.2], "O53": [8.52, -2.15, 1.88], "O54": [2.6, 1.38, 5.91], "O55": [9.32, 8.7, 5.12], "O56": [7.27, 0.68, 1.59], "O57": [3.28, 9.25, 5.98], "O58": [-0.09, 0.63, 8.6], "O59": [2.0, -0.06, 10.96], "O60": [5.85, 5.12, 1.22], "O61": [8.75, 4.98, 9.45], "O62": [4.89, 2.57, 6.55], "O63": [2.16, 8.43, 9.18], "O64": [5.61, 5.13, 9.49], "O65": [1.75, 2.48, 11.95], "O66": [5.15, 10.12, 0.27], "O67": [11.18, 5.35, 8.0], "O68": [6.61, 9.12, 5.47], "O69": [5.36, 10.92, 7.0], "O70": [6.27, 7.72, 11.27], "O71": [10.48, 8.63, 8.12], "O72": [1.26, 3.57, 6.27], "Zr73": [6.75, 3.14, 5.47], "Zr74": [9.7, 6.71, 8.46], "Zr75": [10.09, 10.6, 4.74], "Zr76": [8.11, 3.04, 8.47], "Zr77": [9.52, 7.8, 0.93], "Zr78": [0.22, 1.96, 2.57], "Zr79": [1.01, 1.56, 10.16], "Zr80": [1.61, 5.07, 3.0], "Zr81": [6.15, 0.06, 3.25], "Zr82": [8.96, -0.27, 1.03], "Zr83": [0.53, 1.47, 6.7], "Zr84": [10.26, 4.59, 0.39], "Zr85": [1.49, 9.95, 1.99], "Zr86": [1.77, 4.26, 8.33], "Zr87": [3.31, 3.48, 5.48], "Zr88": [4.24, 4.82, 10.97], "Zr89": [5.41, 5.53, 7.36], "Zr90": [6.99, 5.89, -0.26], "Zr91": [7.69, 8.39, 3.82], "Zr92": [8.64, 5.02, 3.35], "Zr93": [4.13, 0.97, 7.46], "Zr94": [3.44, 10.21, 9.93], "Zr95": [5.26, 5.06, 3.3], "Zr96": [5.36, 8.72, 6.94], "Zr97": [4.59, 8.38, 1.72], "Zr98": [3.38, 2.28, 2.22], "Zr99": [1.96, 7.23, 10.82], "Zr100": [10.34, 4.45, 6.24], "Zr101": [7.32, 11.15, 6.26], "Zr102": [2.62, 10.86, 4.73], "Zr103": [10.79, 7.36, 4.73], "Zr104": [9.37, 10.25, 8.75], "Zr105": [3.12, 7.51, 4.69], "Zr106": [1.57, 9.12, 7.35], "Zr107": [6.62, 9.15, 9.83], "Zr108": [5.93, 1.19, 10.98], "H109": [9.33, 1.84, 3.96]}}, "gap_in_hse06_ev": 5.15, "gap_in_r2scan_ev": 3.99, "levels": [{"charges": "+1/0", "above_valence_edge_in_hse06_ev": 4.76, "below_conduction_edge_in_hse06_ev": 0.39, "above_valence_edge_in_r2scan_ev": 3.87, "notes_on_hse06": ["Here a carrier lies mainly on the film's atoms beyond the defect's first neighbours at charge 0, in a trap that the film has anyway or that the defect made."]}, {"charges": "0/−1", "above_valence_edge_in_hse06_ev": 3.03, "below_conduction_edge_in_hse06_ev": 2.11, "above_valence_edge_in_r2scan_ev": 2.25, "notes_on_hse06": ["Here a carrier lies mainly on the film's atoms beyond the defect's first neighbours at charge 0, in a trap that the film has anyway or that the defect made."]}, {"charges": "+1/−1", "above_valence_edge_in_hse06_ev": 3.9, "below_conduction_edge_in_hse06_ev": 1.25, "above_valence_edge_in_r2scan_ev": 3.06}], "vertical_levels": [{"from_charge": "−1", "to_charge": "0", "above_valence_edge_in_hse06_ev": 0.48, "below_conduction_edge_in_hse06_ev": 4.66}], "states_in_hse06": [{"charge": "+1", "unpaired_electrons": 0, "carriers": "on or beside the defect", "lowest_of_the_charges_tried_at_fermi_levels": "below 3.90 eV", "formation_energy_in_hse06_ev": -3.54, "formation_energy_in_r2scan_ev": -2.73, "correction_included_in_hse06_ev": 0.1, "bonds_of_the_added_H": "O at 0.96 Å", "unpaired_electrons_tried_in_either_method": [0], "starts": {"HSE06": 1, "r²SCAN": 31}, "largest_force_ev_per_angstrom": 0.044, "relaxed_positions_of_atoms_that_moved_over_0.15_angstrom": {"Zr92": [8.76, 5.11, 3.36], "H109": [7.0, 3.03, 2.65]}}, {"charge": "0", "unpaired_electrons": 1, "carriers": "some trapped elsewhere in the film", "formation_energy_in_hse06_ev": 1.22, "formation_energy_in_r2scan_ev": 1.14, "bonds_of_the_added_H": "O at 0.96 Å", "atoms_with_most_spin": [{"atom": "Zr77", "spin": 0.4, "from_the_added_atom_angstrom": 5.6, "bonds": "O at 2.04, O at 2.06, O at 2.24, O at 2.24, O at 2.26, O at 2.35, O at 2.39 Å"}, {"atom": "Zr84", "spin": 0.14, "from_the_added_atom_angstrom": 4.3, "bonds": "O at 2.01, O at 2.03, O at 2.11, O at 2.15, O at 2.17, O at 2.48 Å"}], "other_minima": [{"uncorrected_energy_over_this_in_hse06_ev": 0.6, "unpaired_electrons": 1}, {"uncorrected_energy_over_this_in_hse06_ev": 1.09, "unpaired_electrons": 1, "carriers": "on or beside the defect"}], "unpaired_electrons_tried_in_either_method": [1], "starts": {"HSE06": 3, "r²SCAN": 19}, "largest_force_ev_per_angstrom": 0.038, "relaxed_positions_of_atoms_that_moved_over_0.15_angstrom": {"O47": [7.0, 3.75, 3.27], "H109": [7.01, 3.01, 2.65]}}, {"charge": "−1", "unpaired_electrons": 0, "lowest_of_the_charges_tried_at_fermi_levels": "above 3.90 eV", "formation_energy_in_hse06_ev": 4.25, "formation_energy_in_r2scan_ev": 3.39, "correction_included_in_hse06_ev": 0.06, "bonds_of_the_added_H": "Zr at 1.93, Zr at 2.15 Å", "unpaired_electrons_tried_in_either_method": [0], "starts": {"HSE06": 1, "r²SCAN": 25}, "largest_force_ev_per_angstrom": 0.022, "relaxed_positions_of_atoms_that_moved_over_0.15_angstrom": {"O10": [10.3, 1.36, 11.39], "O35": [10.56, 10.94, 2.58], "Zr82": [8.94, -0.16, 1.24], "H109": [9.17, 1.41, 2.7]}}]}